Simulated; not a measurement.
{"title": "SnCl₄(g) → SnCl₃* + Cl*, at an adatom and the nearest rest atom (bare Si and bare Si) on Si(111)-2×2 with adatoms", "sort": "dissociative adsorption", "process": "epitaxy on Si from the vapour, or its doping, pretreatment or contamination", "equation": "SnCl₄(g) → SnCl₃* + Cl*", "surface": "Si(111)-2×2 with adatoms: one adatom over a second-layer atom (the T4 site) and one rest atom in each 2×2 unit, as a model of the clean face's larger reconstruction. It is clean. The site is an adatom and the nearest rest atom (Si and Si), which are bare. In the equation, * marks a group on the surface.", "molecules": ["tin tetrachloride"], "series": [{"series": "dissociative adsorption, as the reaction changes (crystal: Si; face: (111)-2×2 with adatoms; cover of the other sites: none; at an adatom and the nearest rest atom (bare Si and bare Si))", "what_changes": "the reaction", "here": "SnCl₄(g) → SnCl₃* + Cl*"}, {"series": "dissociative adsorption, as the crystal changes (reaction: SnCl₄(g) → SnCl₃* + Cl*; face: (111)-2×2 with adatoms; cover of the other sites: none; site: an adatom and the nearest rest atom)", "what_changes": "the crystal", "here": "Si, at an adatom and the nearest rest atom (bare Si and bare Si)"}], "method": {"slab": "The slab has 8 atomic layers, and was built at the bulk's r²SCAN+rVV10 lattice constants. Its lowest two layers are held, as is the underside's ending of H. The top's reconstruction and cover were chosen, and weren't tested against others. For this record DFT relaxed all but the 36 held atoms of the slab's 111 (Si₉₉H₁₂), in a periodic cell of 13.31 by 13.31 Å at 60° (1.54 nm²) that is 32.5 Å high. Any DFT that went into making the slab beforehand, as for its lattice constants, was done in our DFT code, another plane-wave PAW code.", "dft": "Plane-wave PAW DFT in VASP 6.6.1, with a cutoff of 500 eV, a 2×2 mesh of k-points shifted from Γ by 0.5 and 0.5 of a step, Gaussian smearing of 0.02 eV and a dipole correction. Each gas is one molecule in a box, at the same cutoff. The PAW datasets are VASP's Cl_h, H_GW, Si and Sn_d, whose projectors are applied in real space on slabs. Structures were converged on r²SCAN+rVV10's own forces, to 0.03 eV/Å unless a doubt says otherwise, by our optimiser, in which a learned potential only chooses the next point. Each energy is then a single point from a fresh start, with its total moment held at a whole number. Where a closed shell on a slab had orbitals that polarise easily, or a narrow gap, a start with opposed moments was tried too, and a triplet if that won, if the gap was narrow or, in r²SCAN+rVV10, if one atom had filled and empty levels close together. A molecule with a small gap was tried at other total moments. Other methods began from r²SCAN+rVV10's moments, and on a slab kept an open shell's total. The lowest state is given, and that search can miss a lower one. The values in HSE06-D3(BJ), rev-vdW-DF2 and RPBE are such single points on r²SCAN+rVV10's structures, and not those methods' own minima or saddles. RPBE has no dispersion term, so can put a state that dispersion binds, as it does a large adsorbed molecule, far too high. Short launches in RPBE start each run, seed its spins, and print the charges of r²SCAN+rVV10's orbitals, which they then hold still. Their energies and forces, of which VASP can warn, aren't used.", "search": "Paths were searched with the potential PET-MAD (PET-MAD-S 1.6, learned from r²SCAN without spin), with D3(BJ) added. From 4 choices of reacting atoms it relaxed 103 poses with the bonds half made, tried to climb from 17 of them to saddles, and drove the bonds from 26 other starts, and found 12 paths, repeats included. The choices were of these sorts: SnCl₃ goes to the Si adatom and Cl to the Si rest atom; SnCl₃ goes to the Si rest atom and Cl to the Si adatom. One of the lowest paths was then tried in DFT. A lower path, or another reaction altogether, may exist. Any barrier between the gas and the path's start wasn't searched for in DFT.", "zero_point_terms": "They are harmonic, from the vibrations of 14 atoms at and around the reacting bonds, with all the others held. Each is for r²SCAN+rVV10's own states, and needn't suit a method whose value is between others. DFT's are from central differences of 0.03 Å, which soften the turning of an X–H, so that a free H₂'s or HF's reads up to about 200i cm⁻¹. "}, "known_errors": ["This sort of step missed our check against measurements. Against 3 measured activation energies of hydrides' and HCl's sticking on Si(001) and Ge(001), with zero-point terms added and the lowest of our mechanisms for each, r²SCAN+rVV10 was off by 0.33 eV on average (98% of their mean size), and too low in each. On the same structures the error was 0.26 eV (77%) in HSE06-D3(BJ), 0.21 eV (62%) in rev-vdW-DF2, 0.19 eV (57%) in RPBE. An apparent activation energy of sticking is only a rough measure of the saddle's energy from the gas. These checks, and any counts of repeated searches, are from calculations in our DFT code, another code. On our DFT code's structures for 81 cases, VASP's barriers and energies differed from that code's by a mean 0.016 eV in r²SCAN+rVV10 (1.4% of their mean size), by 0.009 eV or less in HSE06-D3(BJ) and RPBE (under 1%), and by 0.031 eV in rev-vdW-DF2 (3%). In the 38 quickest of 64 cases that were repeated whole, r²SCAN+rVV10's values differed by a median 0.013 eV (1%). But three of those searches ended with another path or site, and had values up to fourfold, or 1.5 eV, apart.", "In 94 random steps of this kind, a second search with two to four times the tries found a path more than 0.1 eV lower, or one with no barrier, in 6, where barriers averaged 1.0 eV. Six slower ones hadn't ended, and neither search can find a mechanism that wasn't among its routes.", "In our DFT code, a finer k-mesh moved barriers and reaction energies by under 0.01 eV on average (under 1%), and by 0.17 eV at most.", "Energies are electronic ones, extrapolated to no smearing, with no zero-point, thermal or entropy terms and no spin–orbit coupling. They hold for this slab and coverage, and the slab's size wasn't varied for this case."], "reacting_bonds": {"site_and_mechanism": "SnCl₃ goes to the Si rest atom and Cl to the Si adatom", "bonds_to_form": ["Sn112–Si3", "Cl113–Si110"], "bonds_to_break": ["Sn112–Cl113"]}, "outcome": "No barrier was found along this path. DFT followed it downhill to the reacted state. It starts 0.36 eV below the reactants apart, with the gas's nearest atom 3.9 Å from one of the surface's. That took a rough scan of the bonds' lengths out of a shallow minimum, which rose by no more than 0.03 eV. The gas can also stay whole, as the adsorbed complex, and the barrier from that is unknown.", "values": [{"quantity": "barrier from the path's start to its end", "definition": "No saddle was found, in r²SCAN+rVV10. The other methods didn't test that.", "eV": {"r²SCAN+rVV10": 0.0}}, {"quantity": "adsorption energy", "definition": "The energy of the adsorbed complex less that of the reactants apart. It's negative where the gas binds, before it reacts. Only places near the reacting sites were searched.", "eV": {"r²SCAN+rVV10": -1.55, "HSE06-D3(BJ)": -1.76, "rev-vdW-DF2": -1.6, "RPBE": -0.38}, "agreement": "The slab's 3 methods with dispersion agree on the sign, and span 0.21 eV, or 14% of r²SCAN+rVV10's value. RPBE, without dispersion, has the same sign as r²SCAN+rVV10.", "zero_point_term_to_add_eV": {"r²SCAN+rVV10": 0.02}}, {"quantity": "reaction energy", "definition": "The energy of the path's end less that of the reactants apart. It's negative where the step releases energy. The product is the minimum in which this path ends, and may not be the lowest.", "eV": {"r²SCAN+rVV10": -3.09, "HSE06-D3(BJ)": -3.46, "rev-vdW-DF2": -2.96, "RPBE": -2.04}, "agreement": "The slab's 3 methods with dispersion agree on the sign, and span 0.50 eV, or 16% of r²SCAN+rVV10's value. RPBE, without dispersion, has the same sign as r²SCAN+rVV10.", "zero_point_term_to_add_eV": {"r²SCAN+rVV10": 0.05}}], "notes": ["HSE06-D3(BJ)'s exact exchange is on VASP's coarser grid (PRECFOCK = Fast). "], "states": {"about": "All of these are r²SCAN+rVV10's, unless a key names another method. An atom's number is its place in the cell, and a bonded neighbour is any atom within about 1.3 times the sum of the covalent radii, which at a saddle can be a mere contact. Energies count from the surface before the step, with any arriving gas far away. A slab's gap and edges are those of the whole thin slab at its k-points, surface states and underside included, so they aren't the material's own. Those points omit Γ, so they can overstate even the slab's gap, and serve only to compare states. Where a molecule has no bound empty level, its LUMO is a state of its box. The dipole is the whole cell's, and is positive where its positive end is on top. Bader's charges are left out where their basins were doubtful, and on a slab with covalent bonds between like atoms, where their signs can mislead. Hirshfeld's are on another scale, and are usually several times smaller. ", "in_order": [{"state": "the surface before the step", "is": "a minimum", "bonded_neighbours_Å": {"Si3": "Si15 2.35, Si17 2.35, Si14 2.35", "Si110": "Si16 2.40, Si2 2.47, Si4 2.47, Si6 2.47"}, "hirshfeld_charges_e": {"Si3": -0.12, "Si110": 0.06}, "gap_eV": {"r²SCAN+rVV10": 0.79, "HSE06-D3(BJ)": 1.11}, "band_edges_from_the_vacuum_eV": {"r²SCAN+rVV10": {"highest_filled": -5.13, "lowest_empty": -4.34}, "HSE06-D3(BJ)": {"highest_filled": -5.26, "lowest_empty": -4.15}}, "dipole_e_Å": -0.23}, {"state": "the arriving gas", "is": "a molecule of SnCl₄", "lengths_Å": {"Sn112–Cl113": 2.3}, "bonded_neighbours_Å": {"Sn112": "Cl113 2.30, Cl114 2.30, Cl116 2.30, Cl115 2.30", "Cl113": "Sn112 2.30"}, "hirshfeld_charges_e": {"Sn112": 0.56, "Cl113": -0.14}, "homo_lumo_gap_eV": {"r²SCAN+rVV10": 4.76, "HSE06-D3(BJ)": 5.73}}, {"state": "the adsorbed complex", "is": "a minimum off the path, the lowest that was found with the gas whole, which may lie at another site", "energy_eV": -1.55, "lengths_Å": {"Sn112–Cl113": 2.46, "Sn112–Si3": 2.65, "Cl115–Si15": 3.45}, "bonded_neighbours_Å": {"Si3": "Si15 2.33, Si17 2.33, Si14 2.34, Sn112 2.65", "Si15": "Si3 2.33, Si5 2.39, Si1 2.39, Si27 2.39", "Sn112": "Cl114 2.34, Cl116 2.45, Cl113 2.46, Cl115 2.46, Si3 2.65", "Cl113": "Sn112 2.46", "Cl115": "Sn112 2.46"}, "hirshfeld_charges_e": {"Si3": -0.02, "Si15": 0.01, "Sn112": 0.41, "Cl113": -0.22, "Cl115": -0.21}, "gap_eV": {"r²SCAN+rVV10": 0.78, "HSE06-D3(BJ)": 1.11}, "dipole_e_Å": -1.26}, {"state": "the path's start", "is": "no minimum, but the point from which DFT's free relaxation began, as the potential's search placed it", "energy_eV": -0.36, "lengths_Å": {"Sn112–Si3": 4.54, "Cl113–Si110": 3.89, "Sn112–Cl113": 2.3}}, {"state": "the path's end", "is": "a minimum", "energy_eV": -3.09, "lengths_Å": {"Sn112–Si3": 2.57, "Cl113–Si110": 2.06, "Sn112–Cl113": 4.58}, "bonded_neighbours_Å": {"Si3": "Si15 2.33, Si17 2.33, Si14 2.33, Sn112 2.57", "Si110": "Cl113 2.06, Si4 2.46, Si6 2.46, Si2 2.46, Si16 2.66", "Sn112": "Cl116 2.34, Cl114 2.34, Cl115 2.34, Si3 2.57", "Cl113": "Si110 2.06"}, "hirshfeld_charges_e": {"Si3": -0.01, "Si110": 0.11, "Sn112": 0.41, "Cl113": -0.1}, "gap_eV": {"r²SCAN+rVV10": 0.7, "HSE06-D3(BJ)": 1.01}, "dipole_e_Å": -0.73}]}, "structures": {"about": "Positions in Å of the reacting groups and the atoms that hold them, with the vacuum along +z. The slab is periodic in its plane, so two bonded atoms may be printed a cell apart. The minima and saddles are r²SCAN+rVV10's.", "the path's start": "Si2 8.93 0.10 17.57; Si3 5.55 1.92 18.19; Si4 12.10 1.92 17.57; Si6 8.93 3.75 17.57; Si14 6.59 0.13 17.06; Si15 3.48 1.92 17.06; Si16 9.99 1.93 16.45; Si17 6.59 3.72 17.06; Si110 9.99 1.92 18.85; Sn112 5.91 1.83 22.71; Cl113 7.76 2.92 21.87; Cl114 6.11 1.77 25.01; Cl115 3.98 2.97 22.20; Cl116 5.83 -0.33 21.94", "the path's end": "Si2 9.01 0.17 17.65; Si3 5.55 1.92 17.60; Si4 12.00 1.92 17.64; Si6 9.01 3.68 17.65; Si14 6.70 -0.01 17.00; Si15 3.30 1.93 16.99; Si16 9.98 1.93 16.40; Si17 6.70 3.86 17.00; Si110 10.00 1.93 19.06; Sn112 5.53 1.92 20.17; Cl113 10.00 1.93 21.11; Cl114 6.57 3.80 21.10; Cl115 3.37 1.91 21.07; Cl116 6.58 0.05 21.09"}, "run_times": ["relaxations with the learned potential PET-MAD and D3(BJ) (111 atoms): 51 s on 8 vCPUs (AMD EPYC).", "search for the step's paths with the learned potential PET-MAD and D3(BJ) (116 atoms): 4,795 s on 16 vCPUs (AMD EPYC).", "r²SCAN+rVV10 relaxation in VASP, with the learned potential PET-MAD choosing the steps, 2 runs (111 to 116 atoms): 2,425 to 4,455 s each on 32 vCPUs (AMD EPYC).", "r²SCAN+rVV10 single point in VASP, after a rough start in RPBE, 4 runs (111 to 116 atoms): 507 to 1,554 s each on 32 vCPUs (AMD EPYC, Intel Xeon).", "r²SCAN+rVV10 relaxation of a molecule in VASP, with the learned potential PET-MAD choosing the steps (5 atoms): 144 s on 8 vCPUs (Intel Xeon).", "r²SCAN+rVV10 single point of a molecule in VASP, after a rough start in RPBE (5 atoms): 157 s on 8 vCPUs (AMD EPYC).", "r²SCAN+rVV10 search for saddles and their ends in VASP, with the learned potential PET-MAD choosing the steps (116 atoms): 23,217 s on 32 vCPUs (Intel Xeon).", "rev-vdW-DF2 single point of a molecule in VASP, after a rough start in RPBE (5 atoms): 47 s on 8 vCPUs (AMD EPYC).", "RPBE single point of a molecule in VASP, after a rough start in RPBE (5 atoms): 33 s on 8 vCPUs (AMD EPYC).", "HSE06-D3(BJ) single point of a molecule in VASP, after a rough start in RPBE (5 atoms): 40 s on 8 vCPUs (AMD EPYC).", "rev-vdW-DF2 single point in VASP, after a rough start in RPBE, 3 runs (111 to 116 atoms): 683 to 834 s each on 32 vCPUs (Intel Xeon).", "RPBE single point in VASP, after a rough start in RPBE, 3 runs (111 to 116 atoms): 262 to 337 s each on 32 vCPUs (AMD EPYC, Intel Xeon).", "HSE06-D3(BJ) single point in VASP, after a rough start in RPBE, 3 runs (111 to 116 atoms): 3,009 to 17,187 s each on 32 vCPUs (AMD EPYC).", "r²SCAN+rVV10 force constants by finite differences in VASP, 3 runs (111 to 116 atoms): 10,161 to 19,668 s each on 32 vCPUs (AMD EPYC, Intel Xeon).", "r²SCAN+rVV10 force constants by finite differences in VASP (5 atoms): 806 s on 8 vCPUs (AMD EPYC)."]}